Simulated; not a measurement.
{"material": "amorphous Ti₀.₈Sc₀.₂O₁.₉ on InAs", "family": "amorphous insulators on silicon, germanium and other cubic channels", "design": {"channel": "InAs", "host": "Ti", "guest": "Sc", "share": 0.2, "nitrogen": 0}, "what": "one periodic stack of amorphous Ti₀.₈Sc₀.₂O₁.₉ and InAs(001), with two interfaces", "formula": "In48Sc10Ti40As40O107", "method": "A stack is periodic, with two abrupt interfaces on InAs(001), and has no native oxide, interlayer, hydrogen or fixed charge. Both of the channel's faces end in In. The insulator has just enough extra anions to take the electrons of the faces' cut bonds. The insulator was melted and quenched between the faces by the learned potential PET-MAD, with every mass set to 25 u, under restraints that keep the channel whole, its back bonds free of anions, the anions apart and the film unpolarised. Then r²SCAN relaxed it for up to about eight steps at one k-point, with the channel's inner planes held, and lined up the two sides by the potentials at their atoms. The insulator's edges are medians over 6 cells of the glass alone, which PET-MAD quenched and r²SCAN relaxed. They are from PBE0 with 1/ε∞ of exact exchange, in one snapshot of PET-MAD's zero-point and 300 K vibrations. The channel's edges are HSE06's at r²SCAN's lattice, with the valence edge raised as spin–orbit coupling raises r²SCAN's. The code is our DFT code, but for the channel's lattice and spin–orbit shift and the glass's ε∞, which are VASP's.", "check_against_measurements": {"summary": "This method failed its check, against internal photoemission from one group on 12 channels and photoemission from seven groups on silicon. Between channels, a change in the insulator's conduction edge over the channel's valence edge was 0.68 eV off (root mean square), where 0.5 was allowed and predicting no change gives 0.70. A change of insulator was 0.69 eV off for electrons, against 0.64, and 0.87 for holes, against 0.92. Without silica, both were about twice as far off as predicting no change. Against internal photoemission, the conduction edges of insulators other than silica lay 0.5 eV too low on silicon, on average, and 0.5 eV too high on germanium. Barriers for holes were 0.7 eV too high on average, and Al₂O₃'s and HfO₂'s on silicon 0.9 to 2.3 eV too high. Nine of the alloy channels weren't compared, SiGe among them. The channel's gap, which the barrier for electrons subtracts, is unchecked, as are the density, the permittivity and the bonds.", "properties": {}}, "caveats": ["The potential feels no long-range field, and it sets where the ions near the interface end up, and so the interface's dipole. Melting eight pairs again in r²SCAN moved their mean barriers by up to 0.7 eV, and the standard errors leave that out.", "A stack has a gap if r²SCAN gives it over 0.3 eV at its one k-point. The others are averaged in, and the mean is unsound if they are the majority.", "By our own rule, a cell is partly crystallised if its cations' strongest Bragg peak is over half a perfect crystal's. Glassy ones have 0.15 to 0.4 of it, and some lie between.", "The hybrid's gaps of these glasses can miss those of real films by about 2 eV either way. Silica's is 9.9 eV against a measured 8.9 (Afanas'ev and Stesmans, 2000)."], "this_stack": {"electron_barrier_ev": 2.062, "hole_barrier_ev": 2.473, "r2scan_gap_at_one_k_point_ev": 1.318}, "mean_of_all_stacks": {"electron_barrier_ev": 2.13, "hole_barrier_ev": 2.405, "percent_with_a_gap": 100.0}, "partly_crystallised": false, "strongest_bragg_peak_of_the_cations": 0.17, "mean_atom_of_the_channel_faces": {"bonds_to_insulator_anions": 2.375, "bonds_to_insulator_cations": 0.438, "bonds_along_the_face": 0.0, "share_with_under_four_bonds": 0.0}, "largest_force_left_ev_angstrom": 0.134, "quench_ps": 14.4, "structure_from_learned_potential": {"lattice_angstrom": [[12.219, 0.0, 0.0], [0.0, 12.219, 0.0], [0.0, 0.0, 31.91]], "sites_fractional": [["In", 0.0018, 0.9754, 0.4929], ["In", 0.2563, 0.2539, 0.4826], ["In", 0.9853, 0.4805, 0.4558], ["In", 0.2542, 0.768, 0.4723], ["In", 0.4973, 0.0209, 0.4891], ["In", 0.7395, 0.2216, 0.4715], ["In", 0.4781, 0.4832, 0.4823], ["In", 0.7663, 0.7838, 0.4824], ["As", 0.1347, 0.3591, 0.425], ["As", 0.3767, 0.1284, 0.4328], ["As", 0.117, 0.8841, 0.4292], ["As", 0.3712, 0.6194, 0.4309], ["As", 0.6169, 0.3717, 0.4334], ["As", 0.8819, 0.1014, 0.4327], ["As", 0.6202, 0.8867, 0.4363], ["As", 0.8643, 0.6392, 0.4299], ["In", 0.991, 0.2378, 0.3828], ["In", 0.2529, 0.0039, 0.3833], ["In", 0.9996, 0.7518, 0.3817], ["In", 0.2513, 0.4999, 0.3811], ["In", 0.4979, 0.2497, 0.383], ["In", 0.7473, 0.9959, 0.3833], ["In", 0.5022, 0.751, 0.3858], ["In", 0.7431, 0.4975, 0.3843], ["As", 0.125, 0.125, 0.335], ["As", 0.375, 0.375, 0.335], ["As", 0.125, 0.625, 0.335], ["As", 0.375, 0.875, 0.335], ["As", 0.625, 0.125, 0.335], ["As", 0.875, 0.375, 0.335], ["As", 0.625, 0.625, 0.335], ["As", 0.875, 0.875, 0.335], ["In", 0.0, 0.0, 0.2872], ["In", 0.25, 0.25, 0.2872], ["In", 0.0, 0.5, 0.2872], ["In", 0.25, 0.75, 0.2872], ["In", 0.5, 0.0, 0.2872], ["In", 0.75, 0.25, 0.2872], ["In", 0.5, 0.5, 0.2872], ["In", 0.75, 0.75, 0.2872], ["As", 0.125, 0.375, 0.2393], ["As", 0.375, 0.125, 0.2393], ["As", 0.125, 0.875, 0.2393], ["As", 0.375, 0.625, 0.2393], ["As", 0.625, 0.375, 0.2393], ["As", 0.875, 0.125, 0.2393], ["As", 0.625, 0.875, 0.2393], ["As", 0.875, 0.625, 0.2393], ["In", 0.0, 0.25, 0.1915], ["In", 0.25, 0.0, 0.1915], ["In", 0.0, 0.75, 0.1915], ["In", 0.25, 0.5, 0.1915], ["In", 0.5, 0.25, 0.1915], ["In", 0.75, 0.0, 0.1915], ["In", 0.5, 0.75, 0.1915], ["In", 0.75, 0.5, 0.1915], ["As", 0.125, 0.125, 0.1436], ["As", 0.375, 0.375, 0.1436], ["As", 0.125, 0.625, 0.1436], ["As", 0.375, 0.875, 0.1436], ["As", 0.625, 0.125, 0.1436], ["As", 0.875, 0.375, 0.1436], ["As", 0.625, 0.625, 0.1436], ["As", 0.875, 0.875, 0.1436], ["In", 0.9992, 0.9984, 0.0951], ["In", 0.2495, 0.2533, 0.0946], ["In", 0.0008, 0.4944, 0.0957], ["In", 0.2484, 0.7527, 0.0963], ["In", 0.499, 0.0009, 0.0946], ["In", 0.7602, 0.2432, 0.0953], ["In", 0.5067, 0.4924, 0.0943], ["In", 0.7441, 0.7566, 0.0963], ["As", 0.1193, 0.3703, 0.0441], ["As", 0.3854, 0.1377, 0.0458], ["As", 0.1279, 0.8776, 0.0461], ["As", 0.3723, 0.625, 0.0494], ["As", 0.6523, 0.3822, 0.0491], ["As", 0.8871, 0.1245, 0.0447], ["As", 0.6283, 0.8826, 0.0446], ["As", 0.8753, 0.6305, 0.053], ["In", 0.0142, 0.2408, 0.9878], ["In", 0.2375, 0.0304, 0.004], ["In", 0.0006, 0.7427, 0.0029], ["In", 0.2247, 0.5265, 0.0041], ["In", 0.5388, 0.2503, 0.0019], ["In", 0.7437, 0.0226, 0.9966], ["In", 0.5054, 0.7448, 0.0032], ["In", 0.7605, 0.5326, 0.9959], ["O", 0.867, 0.9139, 0.8579], ["Ti", 0.9182, 0.0613, 0.8491], ["Ti", 0.6574, 0.1961, 0.5675], ["O", 0.4434, 0.0485, 0.5542], ["O", 0.6627, 0.9935, 0.692], ["O", 0.9455, 0.2156, 0.8283], ["O", 0.7602, 0.4389, 0.6329], ["Ti", 0.5096, 0.3435, 0.703], ["O", 0.398, 0.0387, 0.6345], ["Ti", 0.7638, 0.0568, 0.6475], ["O", 0.2333, 0.494, 0.9396], ["O", 0.4454, 0.6943, 0.5852], ["O", 0.0517, 0.6855, 0.6713], ["Sc", 0.0551, 0.5109, 0.9287], ["Ti", 0.7637, 0.8807, 0.8159], ["O", 0.7704, 0.164, 0.694], ["Sc", 0.5796, 0.4425, 0.6228], ["O", 0.8519, 0.7036, 0.6134], ["O", 0.2724, 0.8346, 0.6685], ["Ti", 0.1283, 0.0349, 0.9156], ["O", 0.9602, 0.3228, 0.5722], ["O", 0.7861, 0.7455, 0.7922], ["Ti", 0.153, 0.8588, 0.578], ["Sc", 0.8352, 0.8528, 0.5795], ["O", 0.6479, 0.5945, 0.6034], ["Ti", 0.1702, 0.5227, 0.7397], ["O", 0.7887, 0.5011, 0.5488], ["Ti", 0.1658, 0.0632, 0.7254], ["Ti", 0.5162, 0.972, 0.5974], ["O", 0.0704, 0.3334, 0.9291], ["Ti", 0.9398, 0.4301, 0.7221], ["O", 0.1748, 0.1891, 0.6802], ["O", 0.1876, 0.9458, 0.7636], ["O", 0.7952, 0.9803, 0.7717], ["O", 0.1666, 0.1413, 0.8724], ["O", 0.7262, 0.7479, 0.5449], ["O", 0.1556, 0.0046, 0.5986], ["Ti", 0.8183, 0.3697, 0.9272], ["O", 0.7353, 0.7611, 0.705], ["O", 0.7541, 0.4108, 0.8191], ["O", 0.3174, 0.0584, 0.7064], ["Sc", 0.202, 0.0306, 0.8222], ["O", 0.2107, 0.6717, 0.7253], ["Sc", 0.6778, 0.1004, 0.747], ["O", 0.2965, 0.5972, 0.6475], ["O", 0.6851, 0.4487, 0.9413], ["O", 0.6312, 0.137, 0.9689], ["O", 0.4209, 0.4768, 0.5917], ["O", 0.1187, 0.5818, 0.8743], ["O", 0.3931, 0.8678, 0.4926], ["O", 0.5509, 0.0799, 0.8771], ["O", 0.171, 0.319, 0.5366], ["Ti", 0.4442, 0.0491, 0.7555], ["Ti", 0.8439, 0.7141, 0.7411], ["Ti", 0.3273, 0.5951, 0.5908], ["O", 0.7295, 0.2276, 0.7841], ["O", 0.0177, 0.0391, 0.8049], ["O", 0.6187, 0.3056, 0.6656], ["O", 0.7917, 0.2434, 0.5389], ["Ti", 0.8705, 0.3882, 0.5312], ["O", 0.8565, 0.2698, 0.9637], ["O", 0.1384, 0.3618, 0.6194], ["Ti", 0.0518, 0.2615, 0.8801], ["O", 0.9061, 0.3499, 0.8795], ["Ti", 0.5952, 0.6836, 0.562], ["O", 0.982, 0.1132, 0.8969], ["O", 0.4237, 0.817, 0.9548], ["O", 0.0859, 0.9694, 0.6931], ["Ti", 0.6511, 0.8566, 0.6737], ["O", 0.6221, 0.137, 0.5132], ["O", 0.7205, 0.8876, 0.6265], ["O", 0.8778, 0.9858, 0.6753], ["O", 0.8632, 0.0249, 0.5971], ["O", 0.8747, 0.8817, 0.5169], ["Ti", 0.2076, 0.7015, 0.6664], ["O", 0.7782, 0.1144, 0.8518], ["O", 0.7833, 0.9889, 0.9336], ["Ti", 0.7729, 0.3004, 0.667], ["O", 0.0085, 0.1679, 0.6252], ["Sc", 0.3212, 0.3578, 0.569], ["O", 0.1288, 0.1251, 0.9674], ["O", 0.5083, 0.8663, 0.6464], ["O", 0.8935, 0.495, 0.9485], ["O", 0.5793, 0.3097, 0.5787], ["O", 0.5964, 0.6064, 0.9852], ["O", 0.5597, 0.3825, 0.7555], ["O", 0.9723, 0.5426, 0.603], ["Ti", 0.3016, 0.5757, 0.9], ["O", 0.3792, 0.3616, 0.5104], ["O", 0.8902, 0.5749, 0.7318], ["O", 0.8593, 0.3668, 0.4751], ["O", 0.781, 0.3863, 0.7203], ["O", 0.3104, 0.8957, 0.5768], ["O", 0.6352, 0.885, 0.8409], ["O", 0.1612, 0.7144, 0.6039], ["Ti", 0.3924, 0.805, 0.5451], ["Ti", 0.387, 0.9242, 0.6771], ["Ti", 0.0694, 0.2854, 0.6566], ["O", 0.9788, 0.3391, 0.7627], ["Ti", 0.8087, 0.5534, 0.6017], ["O", 0.9885, 0.7643, 0.8951], ["O", 0.4713, 0.3849, 0.9706], ["O", 0.2466, 0.1097, 0.5228], ["Ti", 0.7977, 0.2776, 0.843], ["O", 0.5004, 0.4682, 0.6763], ["O", 0.555, 0.6052, 0.5181], ["Ti", 0.1165, 0.7509, 0.8711], ["O", 0.9859, 0.1083, 0.5341], ["O", 0.0032, 0.4755, 0.5216], ["Ti", 0.5113, 0.9813, 0.8411], ["O", 0.1193, 0.7624, 0.816], ["O", 0.2574, 0.7288, 0.9022], ["O", 0.716, 0.2788, 0.8916], ["O", 0.4545, 0.9126, 0.7263], ["O", 0.9293, 0.3366, 0.6721], ["Sc", 0.0136, 0.0008, 0.6361], ["O", 0.4138, 0.8945, 0.8701], ["O", 0.3726, 0.0401, 0.8071], ["O", 0.0024, 0.8485, 0.6019], ["O", 0.3072, 0.511, 0.85], ["O", 0.0888, 0.4395, 0.702], ["O", 0.1788, 0.1609, 0.7756], ["Ti", 0.0919, 0.4176, 0.5644], ["O", 0.0069, 0.1312, 0.7312], ["Ti", 0.0344, 0.2023, 0.7797], ["O", 0.1202, 0.3501, 0.8414], ["O", 0.3038, 0.2033, 0.6005], ["O", 0.0888, 0.6139, 0.9771], ["O", 0.5702, 0.0171, 0.7846], ["O", 0.1666, 0.9222, 0.8736], ["Ti", 0.9009, 0.8785, 0.9233], ["O", 0.5204, 0.1612, 0.731], ["Ti", 0.1747, 0.4812, 0.8249], ["O", 0.5432, 0.857, 0.56], ["Ti", 0.3345, 0.8608, 0.9151], ["Sc", 0.686, 0.1162, 0.9078], ["O", 0.2217, 0.5023, 0.5676], ["O", 0.0245, 0.9416, 0.9404], ["O", 0.2923, 0.6972, 0.5335], ["Sc", 0.1234, 0.7929, 0.7578], ["O", 0.7772, 0.2043, 0.617], ["O", 0.6271, 0.0696, 0.6036], ["Ti", 0.3176, 0.1691, 0.6589], ["Ti", 0.2895, 0.0669, 0.5713], ["Sc", 0.9333, 0.9794, 0.7345], ["O", 0.086, 0.5553, 0.7832], ["O", 0.4456, 0.5707, 0.9156], ["Ti", 0.7011, 0.3683, 0.7694], ["O", 0.1201, 0.8666, 0.525], ["O", 0.8687, 0.796, 0.9673], ["O", 0.2647, 0.9794, 0.9419], ["O", 0.9619, 0.813, 0.7424], ["Ti", 0.0057, 0.6838, 0.619], ["Ti", 0.9159, 0.1699, 0.5752], ["O", 0.253, 0.4469, 0.7739], ["O", 0.3809, 0.2819, 0.6793], ["Ti", 0.5423, 0.4968, 0.9489]]}, "structure_after_r2scan": {"lattice_angstrom": [[12.219, 0.0, 0.0], [0.0, 12.219, 0.0], [0.0, 0.0, 31.91]], "sites_fractional": [["In", 0.0066, 0.9791, 0.4939], ["In", 0.2572, 0.2563, 0.4833], ["In", 0.9894, 0.4834, 0.4565], ["In", 0.2538, 0.77, 0.4741], ["In", 0.4991, 0.0227, 0.4901], ["In", 0.7426, 0.2249, 0.4723], ["In", 0.4806, 0.4858, 0.4827], ["In", 0.7712, 0.7869, 0.4829], ["As", 0.1359, 0.3597, 0.4254], ["As", 0.3779, 0.1291, 0.4337], ["As", 0.1182, 0.8856, 0.4299], ["As", 0.3708, 0.6214, 0.4322], ["As", 0.6187, 0.3733, 0.4341], ["As", 0.8838, 0.103, 0.4337], ["As", 0.6213, 0.8872, 0.4375], ["As", 0.8662, 0.6403, 0.4306], ["In", 0.9911, 0.2387, 0.3834], ["In", 0.2545, 0.0048, 0.3838], ["In", 0.0008, 0.7528, 0.3821], ["In", 0.2526, 0.5012, 0.3816], ["In", 0.4992, 0.2508, 0.3836], ["In", 0.7483, 0.997, 0.3841], ["In", 0.5026, 0.7515, 0.3866], ["In", 0.7442, 0.4984, 0.3847], ["As", 0.125, 0.125, 0.335], ["As", 0.375, 0.375, 0.335], ["As", 0.125, 0.625, 0.335], ["As", 0.375, 0.875, 0.335], ["As", 0.625, 0.125, 0.335], ["As", 0.875, 0.375, 0.335], ["As", 0.625, 0.625, 0.335], ["As", 0.875, 0.875, 0.335], ["In", 0.0, 0.0, 0.2872], ["In", 0.25, 0.25, 0.2872], ["In", 0.0, 0.5, 0.2872], ["In", 0.25, 0.75, 0.2872], ["In", 0.5, 0.0, 0.2872], ["In", 0.75, 0.25, 0.2872], ["In", 0.5, 0.5, 0.2872], ["In", 0.75, 0.75, 0.2872], ["As", 0.125, 0.375, 0.2393], ["As", 0.375, 0.125, 0.2393], ["As", 0.125, 0.875, 0.2393], ["As", 0.375, 0.625, 0.2393], ["As", 0.625, 0.375, 0.2393], ["As", 0.875, 0.125, 0.2393], ["As", 0.625, 0.875, 0.2393], ["As", 0.875, 0.625, 0.2393], ["In", 0.0, 0.25, 0.1915], ["In", 0.25, 0.0, 0.1915], ["In", 0.0, 0.75, 0.1915], ["In", 0.25, 0.5, 0.1915], ["In", 0.5, 0.25, 0.1915], ["In", 0.75, 0.0, 0.1915], ["In", 0.5, 0.75, 0.1915], ["In", 0.75, 0.5, 0.1915], ["As", 0.125, 0.125, 0.1436], ["As", 0.375, 0.375, 0.1436], ["As", 0.125, 0.625, 0.1436], ["As", 0.375, 0.875, 0.1436], ["As", 0.625, 0.125, 0.1436], ["As", 0.875, 0.375, 0.1436], ["As", 0.625, 0.625, 0.1436], ["As", 0.875, 0.875, 0.1436], ["In", 1.0, 0.9973, 0.0947], ["In", 0.2501, 0.2521, 0.0941], ["In", 0.0019, 0.4935, 0.0953], ["In", 0.2486, 0.7519, 0.0957], ["In", 0.4987, 0.0012, 0.0943], ["In", 0.7601, 0.2432, 0.095], ["In", 0.5065, 0.4923, 0.094], ["In", 0.7449, 0.7561, 0.0961], ["As", 0.1186, 0.3683, 0.0433], ["As", 0.3844, 0.1362, 0.0445], ["As", 0.127, 0.8755, 0.045], ["As", 0.371, 0.6228, 0.0486], ["As", 0.6537, 0.384, 0.0489], ["As", 0.8877, 0.1248, 0.0445], ["As", 0.6295, 0.8833, 0.0446], ["As", 0.8755, 0.6295, 0.0528], ["In", 0.0121, 0.2405, 0.9864], ["In", 0.2345, 0.0285, 0.0029], ["In", 0.9983, 0.7418, 0.0015], ["In", 0.2224, 0.5251, 0.0029], ["In", 0.5376, 0.2525, 0.0022], ["In", 0.7433, 0.0247, 0.9965], ["In", 0.5057, 0.7443, 0.0043], ["In", 0.7609, 0.5338, 0.9951], ["O", 0.8616, 0.9138, 0.8566], ["Ti", 0.9119, 0.0606, 0.8479], ["Ti", 0.6589, 0.1996, 0.5677], ["O", 0.443, 0.0532, 0.5552], ["O", 0.6614, 0.9931, 0.692], ["O", 0.9436, 0.2159, 0.8292], ["O", 0.7613, 0.4437, 0.6328], ["Ti", 0.506, 0.3598, 0.7016], ["O", 0.4002, 0.0433, 0.6362], ["Ti", 0.7629, 0.0603, 0.6481], ["O", 0.2296, 0.4931, 0.9385], ["O", 0.4494, 0.6983, 0.5857], ["O", 0.0528, 0.6842, 0.6715], ["Sc", 0.0521, 0.5103, 0.9276], ["Ti", 0.7578, 0.8784, 0.8151], ["O", 0.7613, 0.1687, 0.6942], ["Sc", 0.582, 0.4504, 0.6215], ["O", 0.8551, 0.7081, 0.613], ["O", 0.2708, 0.8371, 0.6712], ["Ti", 0.1206, 0.0315, 0.9146], ["O", 0.9626, 0.3255, 0.5721], ["O", 0.7827, 0.7432, 0.792], ["Ti", 0.154, 0.8647, 0.58], ["Sc", 0.8388, 0.8583, 0.5798], ["O", 0.6512, 0.6008, 0.603], ["Ti", 0.1648, 0.5234, 0.7408], ["O", 0.7919, 0.5051, 0.5488], ["Ti", 0.1637, 0.0667, 0.7259], ["Ti", 0.5158, 0.9773, 0.5982], ["O", 0.066, 0.332, 0.9288], ["Ti", 0.9342, 0.4304, 0.7233], ["O", 0.176, 0.1906, 0.6803], ["O", 0.1884, 0.9519, 0.7655], ["O", 0.7859, 0.9778, 0.7711], ["O", 0.1613, 0.1417, 0.8721], ["O", 0.7281, 0.755, 0.5452], ["O", 0.1579, 0.0099, 0.6013], ["Ti", 0.8139, 0.3682, 0.9272], ["O", 0.7366, 0.7625, 0.7044], ["O", 0.7482, 0.4107, 0.8193], ["O", 0.3154, 0.062, 0.7072], ["Sc", 0.2082, 0.0345, 0.823], ["O", 0.2068, 0.6718, 0.726], ["Sc", 0.6719, 0.0995, 0.7465], ["O", 0.3008, 0.6011, 0.6475], ["O", 0.6817, 0.449, 0.9409], ["O", 0.63, 0.1378, 0.9692], ["O", 0.4252, 0.4806, 0.5909], ["O", 0.1163, 0.5825, 0.8732], ["O", 0.3923, 0.8709, 0.4937], ["O", 0.5478, 0.0774, 0.8786], ["O", 0.1747, 0.3218, 0.5383], ["Ti", 0.4409, 0.0505, 0.7567], ["Ti", 0.8434, 0.7163, 0.7413], ["Ti", 0.331, 0.5986, 0.5908], ["O", 0.7251, 0.227, 0.7837], ["O", 0.9968, 0.0404, 0.7988], ["O", 0.6134, 0.3142, 0.6649], ["O", 0.7942, 0.2458, 0.5395], ["Ti", 0.8738, 0.3915, 0.5312], ["O", 0.8519, 0.2671, 0.9633], ["O", 0.1335, 0.3651, 0.6216], ["Ti", 0.0494, 0.2599, 0.8794], ["O", 0.9012, 0.3505, 0.8795], ["Ti", 0.5975, 0.6894, 0.5614], ["O", 0.9773, 0.11, 0.8963], ["O", 0.4238, 0.8171, 0.9558], ["O", 0.0845, 0.9671, 0.6955], ["Ti", 0.652, 0.8569, 0.6729], ["O", 0.6242, 0.1391, 0.514], ["O", 0.7218, 0.8914, 0.6263], ["O", 0.8772, 0.9947, 0.6764], ["O", 0.8636, 0.0285, 0.5981], ["O", 0.8802, 0.8838, 0.5175], ["Ti", 0.2095, 0.702, 0.6671], ["O", 0.7742, 0.1153, 0.8516], ["O", 0.7812, 0.9879, 0.9337], ["Ti", 0.7687, 0.3046, 0.6669], ["O", 0.007, 0.1721, 0.6268], ["Sc", 0.3247, 0.3611, 0.5688], ["O", 0.1253, 0.122, 0.9665], ["O", 0.5079, 0.8694, 0.6469], ["O", 0.8916, 0.493, 0.9486], ["O", 0.5832, 0.3155, 0.5782], ["O", 0.5975, 0.6074, 0.9856], ["O", 0.5547, 0.3862, 0.7551], ["O", 0.974, 0.5468, 0.6026], ["Ti", 0.299, 0.5771, 0.8997], ["O", 0.3811, 0.3639, 0.5103], ["O", 0.8909, 0.5774, 0.7322], ["O", 0.8639, 0.368, 0.4754], ["O", 0.7758, 0.3895, 0.7209], ["O", 0.312, 0.8995, 0.5787], ["O", 0.6309, 0.8826, 0.8415], ["O", 0.1635, 0.7197, 0.605], ["Ti", 0.394, 0.8096, 0.5462], ["Ti", 0.3872, 0.9271, 0.6779], ["Ti", 0.0671, 0.2895, 0.6592], ["O", 0.9673, 0.3389, 0.7645], ["Ti", 0.8112, 0.5581, 0.6015], ["O", 0.9858, 0.7642, 0.8925], ["O", 0.469, 0.3896, 0.9719], ["O", 0.2444, 0.1115, 0.5237], ["Ti", 0.7943, 0.2789, 0.8432], ["O", 0.5021, 0.4839, 0.675], ["O", 0.5575, 0.6101, 0.5179], ["Ti", 0.1141, 0.7507, 0.8688], ["O", 0.9891, 0.1096, 0.5361], ["O", 0.0068, 0.4786, 0.5222], ["Ti", 0.5086, 0.9803, 0.8421], ["O", 0.1217, 0.7611, 0.8135], ["O", 0.2531, 0.7303, 0.9018], ["O", 0.7114, 0.2786, 0.8915], ["O", 0.4501, 0.9142, 0.7276], ["O", 0.9241, 0.3386, 0.6732], ["Sc", 0.0139, 0.0059, 0.638], ["O", 0.4078, 0.8937, 0.8696], ["O", 0.3711, 0.0466, 0.8095], ["O", 0.0043, 0.8545, 0.6036], ["O", 0.3068, 0.5129, 0.8499], ["O", 0.0854, 0.4334, 0.7042], ["O", 0.1713, 0.1624, 0.7768], ["Ti", 0.0936, 0.4197, 0.5656], ["O", 0.0056, 0.1367, 0.7282], ["Ti", 0.0261, 0.2008, 0.7788], ["O", 0.1178, 0.3517, 0.8421], ["O", 0.307, 0.2078, 0.6013], ["O", 0.0864, 0.6127, 0.9761], ["O", 0.566, 0.0164, 0.7857], ["O", 0.1571, 0.9251, 0.8712], ["Ti", 0.896, 0.875, 0.9221], ["O", 0.5174, 0.1577, 0.7315], ["Ti", 0.1734, 0.4818, 0.8254], ["O", 0.5432, 0.8627, 0.5604], ["Ti", 0.3343, 0.8579, 0.916], ["Sc", 0.6837, 0.1156, 0.9083], ["O", 0.2238, 0.5044, 0.5698], ["O", 0.0191, 0.9377, 0.9405], ["O", 0.2962, 0.6982, 0.5347], ["Sc", 0.1235, 0.8008, 0.7556], ["O", 0.7773, 0.2083, 0.6176], ["O", 0.627, 0.0749, 0.6045], ["Ti", 0.3192, 0.1744, 0.6599], ["Ti", 0.2892, 0.0714, 0.5722], ["Sc", 0.9298, 0.9829, 0.7369], ["O", 0.08, 0.55, 0.7844], ["O", 0.4418, 0.575, 0.9171], ["Ti", 0.6958, 0.3673, 0.7696], ["O", 0.1246, 0.8711, 0.5268], ["O", 0.8646, 0.7894, 0.9652], ["O", 0.2578, 0.9734, 0.9411], ["O", 0.9597, 0.8165, 0.743], ["Ti", 0.0086, 0.6874, 0.619], ["Ti", 0.9174, 0.1736, 0.5763], ["O", 0.2524, 0.4504, 0.7741], ["O", 0.3791, 0.2904, 0.6802], ["Ti", 0.5399, 0.4998, 0.9494]]}, "definitions": "The barrier for holes is the channel's valence edge less the insulator's, and that for electrons is the insulator's conduction edge less the channel's. By our own rule, the glass's valence edge passes over one filled level for every 20 anions, which in oxides usually puts it 0.2 to 0.7 eV under the highest, and with nitrogen can put it further. Its conduction edge passes over up to as many empty levels that are spread over fewer than ten atoms.", "run_times": ["r²SCAN and HSE06 on the channel's crystal in our DFT code (8 atoms): 52 s on 16 vCPUs (AMD EPYC).", "melt, quench and vibrations of the glass with PET-MAD, 6 runs (116 atoms): 2,890 to 3,212 s each on 4 vCPUs (AMD EPYC).", "r²SCAN relaxation of the glass in our DFT code, 6 runs (116 atoms): 188 to 432 s each on 16 vCPUs (AMD EPYC, Intel Xeon).", "levels of the glass in our DFT code, once with HSE06 and twice with dielectric-dependent PBE0, 6 runs (116 atoms): 326 to 582 s each on 16 vCPUs (AMD EPYC, Intel Xeon).", "melt and quench of the insulator on the channel with PET-MAD, 10 runs (245 atoms): 967 to 2,155 s each on 16 vCPUs (AMD EPYC).", "r²SCAN relaxation of the stack in our DFT code, 10 runs (245 atoms): 308 to 577 s each on 16 vCPUs (AMD EPYC, Intel Xeon)."]}